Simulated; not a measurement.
{"formula": "CoRh2TeO8", "space_group": "Cmmm", "property": "band gap", "method": {"name": "HSE06, without phonons or spin–orbit coupling", "program": "dft", "known_error": "In our tests HSE06 left no gap in two magnets that are measured to have one of about 1 eV or more."}, "notes": ["The calculation keeps the crystal's symmetry, so it could miss a gap that needs orbitals or charges to order, or atoms to pair.", "Spin–orbit coupling, which is left out, can open a gap in a partly filled 4d or 5d shell.", "An atomic sphere holds only a third to three quarters of a 4d or 5d ion's spin.", "The remaining notes are on the crystal's structure and ground state.", "The magnetic orders were compared without spin–orbit coupling, which is strong on Rh, and can change which is lowest.", "r²SCAN+U can choose the wrong magnetic order, or give one to a crystal that really has none."], "caution": "The crystal's structure or ground state is in some doubt; see the notes after the results.", "structure": {"cell": {"a": 6.431, "b": 6.476, "c": 6.164}, "sites": [["Co", "2a", 0, 0, 0], ["Rh", "4l", 0, 0.5, 0.245], ["Te", "2d", 0, 0, 0.5], ["O", "4g", 0.3084, 0, 0], ["O", "4h", 0.3029, 0, 0.5], ["O", "8n", 0, 0.1911, 0.2572]], "relaxed_in": "r²SCAN+U (U = 2.3 eV on Co)", "starting_structure": "a calculated one from the Alexandria database"}, "values": {"band_gap_eV": 0.0, "sizes_of_the_largest_moments_within_atomic_spheres_μB": {"Co": 2.99, "O": 0.37, "Rh": 0.27}}, "ground_state": {"method": "r²SCAN+U", "program": "dft", "energy_above_hull_meV_per_atom": 55, "band_gap_eV": 0.0, "band_gap_with_spin_orbit_eV": 0.0, "magnetic_order": "antiferromagnetic"}, "notes_on_the_results": {"notes": ["The bands touch, cross or nearly do, so any gap is under 0.05 eV.", "The band edges aren't followed once the gap has closed, so how far the bands overlap or have crossed is unknown.", "The remaining notes are on the crystal's structure and ground state.", "The crystal comes out as a metal with its U, which suits insulators: a U favours moments, and an order of charges or orbitals that would open a gap can be missed."]}, "run_times": {"this_property": ["HSE06 single point with band energies, 4 runs (24 atoms, 72 k-points, spin-polarised): from 82 s (bands at 5 k-points) to 98 s (bands at 6 k-points) on 16 vCPUs (AMD EPYC), summing to 6.2 min.", "HSE06 single point with band energies (24 atoms, 72 k-points, bands at 5 k-points, spin-polarised): 62 s on 32 vCPUs (AMD EPYC).", "PBEsol+U single point, 6 runs (24 atoms, 16 k-points, spin-polarised): 9 to 15 s each on 4 vCPUs (AMD EPYC), summing to 69 s.", "PBEsol+U search for the lowest filling of the orbitals (24 atoms, 16 k-points, spin-polarised, light settings): 66 s on 4 vCPUs (AMD EPYC).", "Together these used 2.3 vCPU-hours."]}}